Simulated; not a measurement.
{"formula": "CeBrCl3", "space_group": "C2/m", "property": "effective masses", "method": {"name": "r²SCAN+rVV10 without spin–orbit coupling or phonons, as the bare bands' conductivity masses, averaged over each edge's carriers at 300 K", "program": "The DFT code and BoltzTraP2 26.3.1"}, "notes": ["A carrier's mass is the harmonic mean over directions.", "The distance to the next band is the least at one k-point, among the states within 0.1 eV of the edge.", "A density-of-states mass gives the effective density of states at 300 K, and can lie under the conductivity mass where a band isn't parabolic.", "Values are capped at 50 mₑ. A heavier mass is only rough, and the interpolation's noise can make it far too light.", "Coordinates of k are in the reciprocal axes of the conventional cell."], "caution": "Some of these results are doubtful; see the notes after them.", "structure": {"cell": {"a": 11.384, "b": 8.323, "c": 7.538, "beta": 131.14}, "sites": [["Ce", "4i", 0.2417, 0, 0.1123], ["Br", "4i", 0.4415, 0, 0.6565], ["Cl", "4i", 0.0634, 0, 0.259], ["Cl", "8j", 0.2342, 0.19, 0.7853]], "relaxed_in": "r²SCAN+rVV10", "starting_structure": "a calculated one from the Alexandria database"}, "values": {"electron_mass_mₑ": 46, "electron_masses_by_direction_mₑ": {"at 3° from c": 39, "at 3° from the normal to the bc plane": 48, "along b": "over 50"}, "electron_density_of_states_mass_mₑ": 35, "effective_density_of_conduction_states_at_300_K_per_cm3": 5.1e+21, "conduction_bottom_at": "zone-boundary point k = (1, 0, 0)", "distance_to_the_next_conduction_band_eV": 0.0, "hole_mass_mₑ": 1.3, "hole_masses_by_direction_mₑ": {"at 9° from c": 0.64, "at 9° from the normal to the bc plane": 2.3, "along b": 2.5}, "hole_density_of_states_mass_mₑ": 1.4, "effective_density_of_valence_states_at_300_K_per_cm3": 4.1e+19, "valence_top_at": "Γ", "distance_to_the_next_valence_band_eV": 0.18}, "ground_state": {"method": "r²SCAN+rVV10", "program": "dft", "energy_above_hull_meV_per_atom": 49, "magnetic_order": "none"}, "notes_on_the_results": {"notes": ["The conduction band comes within 0.02 eV of its bottom at Γ too.", "Electrons, whose edge lies at the zone-boundary point k = (1, 0, 0): 39.0 mₑ at 3° from c, 48.1 at 3° from the normal to the bc plane and 55 along b, with a harmonic mean of 46.4. Their band comes within 0.02 eV of that edge at Γ, where the gap counts as direct. Their density-of-states mass, with all bands and valleys, is 34.7 mₑ. Two bands meet at the edge, to within 5 meV.", "HSE06 puts a band edge in another valley, so the masses may differ from these.", "The gap of these bands, 0.84 eV, is well under HSE06's with spin–orbit coupling, 1.58, so their edges may be other states than the real ones, or have other shapes.", "The conduction band may be cerium's 4f, which r²SCAN misplaces.", "The remaining notes are on the crystal's structure and ground state.", "At its size, the gap in r²SCAN+rVV10 is typically 20 to 40% too narrow, by our tests, and can be under half the real one."], "on_the_method": {"known_error": "We have no test on bands as narrow as its electrons', whose masses depend strongly on the functional, and whose real carriers often hop as small polarons."}}, "run_times": {"this_property": ["r²SCAN+rVV10 single point with band energies, 5 runs (10 atoms, 100 k-points): from 9 s (bands at 181 k-points) to 18 s (bands at 320 k-points) on 16 vCPUs (Intel Xeon), summing to 66 s.", "BoltzTraP2, band interpolation and Boltzmann transport (10 atoms, 17 bands, 437 irreducible k-points): 10 s on 4 vCPUs (AMD EPYC).", "Together these used 18 vCPU-minutes."]}}